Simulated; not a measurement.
{"formula": "(H3O)4(SO4)2·9H2O", "space_group": "Cm", "property": "refractive index and optical absorption", "method": {"name": "r²SCAN+rVV10 by independent particles, moved to HSE06's gap, without excitons, local fields, phonons or spin–orbit coupling", "program": "dft", "known_error": "In our tests on three crystals of molecules or rare-gas atoms the refractive index was 6 to 9% too high, partly because their relaxed cells are denser than the measured ones."}, "notes": ["The onsets rest on HSE06's gap, which is too narrow in such crystals, and leave out excitons, which lower a real edge and so take back much of that error, or reverse it. In our two tests, that gap lay 0.3 and 0.4 eV above the measured edge of absorption.", "The remaining notes are on the crystal's structure and ground state.", "In a crystal of molecules, the gap in r²SCAN+rVV10 was typically 35 to 45% narrower than by G₀W₀ in our tests."], "caution": "The crystal's structure or ground state is in some doubt; see the notes after the results.", "structure": {"cell": {"a": 6.131, "b": 26.41, "c": 5.792, "beta": 111.07}, "sites": [["H", "2a", 0, 0, 0], ["H", "2a", 0.2346, 0, 0.7309], ["H", "4b", 0.032, 0.0963, 0.2644], ["H", "4b", 0.0008, 0.2319, 0.2449], ["H", "4b", 0.0258, 0.2028, 0.5261], ["H", "4b", 0.0732, 0.4226, 0.5827], ["H", "4b", 0.0732, 0.3951, 0.828], ["H", "4b", 0.0985, 0.0335, 0.4751], ["H", "4b", 0.2372, 0.1955, 0.4134], ["H", "4b", 0.2473, 0.4672, 0.8918], ["H", "4b", 0.2273, 0.3277, 0.5771], ["H", "4b", 0.3201, 0.4194, 0.3418], ["H", "4b", 0.3557, 0.0299, 0.1041], ["H", "4b", 0.3677, 0.2745, 0.8913], ["H", "4b", 0.4208, 0.2186, -0.008], ["H", "4b", 0.4622, 0.347, 0.7852], ["S", "4b", 0.393, 0.1287, 0.1653], ["O", "2a", 0.1923, 0, 0.5461], ["O", "2a", 0.2664, 0, 0.0165], ["O", "2a", 0.8309, 0, -0.0154], ["O", "4b", -0.0155, 0.3483, -0.0134], ["O", "4b", -0.0088, 0.0818, 0.4002], ["O", "4b", 0.0147, 0.4207, 0.2552], ["O", "4b", 0.141, 0.4228, 0.7629], ["O", "4b", 0.1161, 0.2193, 0.4292], ["O", "4b", 0.1397, 0.1191, 0.0512], ["O", "4b", 0.3599, 0.2512, 0.022], ["O", "4b", 0.3869, 0.3178, 0.6826], ["O", "4b", 0.4416, 0.1623, 0.3843]], "relaxed_in": "r²SCAN+rVV10", "starting_structure": "a measured one from the Crystallography Open Database"}, "values": {"refractive_index_at_long_wavelengths": 1.47, "electronic_permittivity": 2.16, "refractive_index_at_589_nm": 1.48, "birefringence_at_long_wavelengths": 0.008, "birefringence_at_589_nm": 0.008, "abbe_number": 90, "onset_of_direct_absorption_at_1_per_μm_eV": 8.21, "onset_above_band_gap_eV": 0.98, "onset_of_direct_absorption_at_10_per_μm_eV": 9.23, "direct_absorption_at_589_nm_per_μm": 0, "efficiency_of_an_ideal_solar_cell_0.5_μm_thick_by_direct_absorption_percent": 0.0}, "ground_state": {"method": "r²SCAN+rVV10", "program": "dft", "energy_above_hull_meV_per_atom": 0, "magnetic_order": "none"}, "notes_on_the_results": {"notes": ["Every transition is moved up by 1.32 eV, which makes the least direct gap 7.24 eV, as in HSE06. That is also its band gap.", "The transition across r²SCAN+rVV10's least direct gap, at Γ, is weak: its Kane energy 2|p|²/m is 0.02 eV, as a mean over polarisations. That is summed over the 2 transitions within about 0.03 eV of the lowest. The first transition at that point whose mean Kane energy is 1 eV or more lies 1.82 eV higher.", "Direct absorption that is under 1 per μm, but can still matter in a thick piece, begins at the least direct gap of 7.24 eV.", "Some polarisation reaches 1 per μm at 8.17 eV, and at 8.34 eV all of them do, a spread of 0.18 eV. The first polarisation lies at 34° from a and the last at 54° from a, 89° apart.", "Up to 14 eV, the mean ε₂, smoothed by 0.1 eV, has a peak of 2.4 at 11.3 eV.", "The remaining notes are on the crystal's structure and ground state.", "Its volume ends 6% smaller than in the measured structure from which it began. The calculation leaves out thermal and zero-point expansion.", "Learned potentials relaxed some other structures of this formula and put them higher, and DFT didn't calculate them, so one may still be lower."]}, "run_times": {"this_property": ["HSE06 single point with band energies (53 atoms, 12 k-points, bands at 4 k-points): 35 s on 16 vCPUs (Intel Xeon).", "r²SCAN+rVV10 single point with independent-particle optics (53 atoms, 40 k-points, 206 bands, k·p interpolation between the k-points): 40 s on 16 vCPUs (Intel Xeon).", "r²SCAN+rVV10 single point with independent-particle optics (53 atoms, 40 k-points, 1 k-point for the optics, 86 empty bands): 51 s on 16 vCPUs (Intel Xeon).", "Together these used 34 vCPU-minutes."]}}